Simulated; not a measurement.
{"formula": "Ba3HfTi2O9", "space_group": "P-3m1", "property": "Seebeck coefficient against doping and temperature", "of": {"carriers": "holes"}, "method": {"name": "Boltzmann equation at a constant relaxation time, on r²SCAN's bands with spin–orbit coupling", "program": "The DFT code and BoltzTraP2 26.3.1", "known_error": "In our only tests with gaps over 1 eV in r²SCAN, on three oxides and TiCoSb, whose gaps reach 2.2 eV, it fell short of all 14 measured coefficients, typically by a third."}, "notes": ["BoltzTraP2 interpolated the bands from 202 k-points that symmetry leaves distinct, and misses further points near the edges by about 2 meV.", "Each mass is that of one parabolic band with as many holes and the same conductivity or Seebeck coefficient.", "The values without an axis are for grains of all orientations side by side.", "While one sign of carrier conducts, the coefficient depends on how the relaxation time changes with energy, and not on its length. The second set of values has scattering in proportion to the density of states, which in doped crystals missed measurements by more, nearly always falling short, and sometimes had the wrong sign.", "Doping only moves the Fermi level in the static crystal's bands, which is crude at 10²¹ per cm³. Phonon drag and polarons are left out, and whether the crystal can be so doped or so heated isn't calculated.", "The remaining notes are on the crystal's structure and ground state.", "The gap in r²SCAN is typically 20 to 30% too narrow, by our tests."], "caution": "Some of these results are doubtful; see the notes after them.", "values": {"net_doping_per_cm3": [1e+18, 1e+19, 1e+20, 1e+21], "seebeck_coefficient_microvolt_per_K": {"300 K": [745, 547, 350, 164], "600 K": [815, 617, 419, 222], "900 K": [853, 654, 456, 258]}, "seebeck_coefficient_with_scattering_by_density_of_states_microvolt_per_K": {"300 K": [677, 479, 288, 133], "600 K": [782, 584, 386, 198], "900 K": [826, 628, 430, 235]}, "seebeck_coefficient_by_axis_microvolt_per_K": {"a": {"300 K": [746, 548, 352, 166], "600 K": [819, 621, 423, 227], "900 K": [858, 659, 461, 264]}, "c": {"300 K": [742, 544, 347, 160], "600 K": [806, 607, 409, 211], "900 K": [840, 642, 444, 246]}}, "conductivity_over_relaxation_time_1e18_per_ohm_m_s": {"300 K": [0.014, 0.14, 1.4, 13], "600 K": [0.012, 0.12, 1.2, 12], "900 K": [0.011, 0.11, 1.1, 11]}, "conductivity_over_relaxation_time_by_axis_1e18_per_ohm_m_s": {"a": {"300 K": [0.014, 0.14, 1.4, 13], "600 K": [0.013, 0.13, 1.3, 13], "900 K": [0.012, 0.12, 1.2, 12]}, "c": {"300 K": [0.013, 0.13, 1.3, 13], "600 K": [0.011, 0.11, 1.1, 11], "900 K": [0.0098, 0.098, 0.97, 9.4]}}, "fermi_level_below_the_valence_band_top_eV": {"300 K": [-0.15, -0.09, -0.03, 0.05], "600 K": [-0.36, -0.25, -0.12, 0.01], "900 K": [-0.6, -0.42, -0.24, -0.05]}, "conductivity_mass_in_electron_masses": {"300 K": [2.1, 2.1, 2.1, 2.1], "600 K": [2.3, 2.3, 2.3, 2.3], "900 K": [2.5, 2.5, 2.5, 2.6]}, "seebeck_mass_in_electron_masses": {"300 K": [7.0, 7.0, 7.0, 7.0], "600 K": [6.0, 6.0, 6.0, 5.8], "900 K": [5.4, 5.4, 5.4, 5.2]}, "highest_power_factor_over_relaxation_time_1e10_W_per_m_K2_s": {"300 K": 36, "600 K": 59, "900 K": 73}, "doping_at_that_power_factor_per_cm3": {"300 K": 1e+21, "600 K": 1e+21, "900 K": 1e+21}, "seebeck_coefficient_at_that_power_factor_microvolt_per_K": {"300 K": 164, "600 K": 222, "900 K": 258}, "gap_of_these_bands_eV": 2.57}, "structure": {"cell": {"a": 5.73, "c": 7.025}, "sites": [["Ba", "1a", 0, 0, 0], ["Ba", "2d", "1/3", "2/3", 0.3279], ["Hf", "1b", 0, 0, 0.5], ["Ti", "2d", "1/3", "2/3", 0.8366], ["O", "3e", 0.5, 0, 0], ["O", "6i", 0.1712, 0.8288, 0.6729]], "relaxed_in": "r²SCAN", "starting_structure": "a calculated one from the Alexandria database"}, "ground_state": {"method": "r²SCAN", "program": "dft", "energy_above_hull_meV_per_atom": 8, "magnetic_order": "none"}, "notes_on_the_results": {"notes": ["The bands have a gap of 2.57 eV, against a gap of 2.59 eV without spin–orbit coupling.", "Within 0.3 eV of their top, the valence bands have maxima at A (one valley, shared by 2 bands), at A (one valley, 0.02 eV lower), at Γ (one valley, shared by 2 bands, 0.09 eV lower), at Γ (one valley, 0.23 eV lower) and further off at other points. Valleys with a barrier of under 15 meV between them count as one.", "The highest power factor is sought among the dopings of 10¹⁷ to 10²¹ per cm³ that give the coefficient the carriers' own sign, and leave the Fermi level within 0.5 eV of the gap. At 300, 600 and 900 K it is still rising at one of those limits."]}, "run_times": {"this_property": ["r²SCAN+SOC single point with band energies, 3 runs (15 atoms, 4×4×4 k-mesh): from 14 s (bands at 22 k-points) to 62 s (bands at 189 k-points) on 16 vCPUs (AMD EPYC), summing to 93 s.", "BoltzTraP2, band interpolation and Boltzmann transport (15 atoms, 17 bands, 202 irreducible k-points): 6 s on 4 vCPUs (AMD EPYC).", "BoltzTraP2, band interpolation and search for valleys (15 atoms, 17 bands, 202 irreducible k-points): 3 s on 4 vCPUs (AMD EPYC).", "Together these used 25 vCPU-minutes."]}}